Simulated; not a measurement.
{"formula": "Cs2AgPdO4", "space_group": "Amm2", "property": "electric field gradients and quadrupole couplings", "method": {"name": "r²SCAN", "program": "dft", "known_error": "In our tests on 74 crystals, none a known magnet or with a U, 83 quadrupole couplings lay typically 10% from the measured ones, but small ones can be far off, and in four salts with nearly degenerate d orbitals Fe's Mössbauer splittings were mostly 1.6 to 3 times too large."}, "notes": ["The gradients are for atoms at rest. Vzz is the tensor's principal value of largest size. A coupling is the size of eQVzz/h, for the isotope's tabulated quadrupole moment Q (Stone, IAEA, INDC(NDS)-0833, 2021). A site's number counts its element's sites in the structure's order.", "The remaining notes are on the crystal's structure and ground state.", "r²SCAN can choose the wrong magnetic order, or give one to a crystal that really has none."], "caution": "The crystal's structure or ground state is in some doubt; see the notes after the results.", "structure": {"cell": {"a": 5.941, "b": 5.15, "c": 12.626}, "sites": [["Cs", "2a", 0, 0, 0], ["Cs", "2b", 0.5, 0, 0.3851], ["Ag", "2a", 0, 0, 0.6948], ["Pd", "2b", 0.5, 0, 0.6903], ["O", "4c", 0.2465, 0, 0.5881], ["O", "4c", 0.2556, 0, 0.7971]], "relaxed_in": "r²SCAN", "starting_structure": "a calculated one from the Open Quantum Materials Database"}, "values": {"sites": {"Cs1": {"Vzz_1e21_V_per_m2": 4.3, "asymmetry": 0.7, "isotope": "133Cs", "quadrupole_coupling_size_MHz": 0.356, "highest_NQR_line_MHz": 0.072}, "Cs2": {"Vzz_1e21_V_per_m2": 5.92, "asymmetry": 0.15, "isotope": "133Cs", "quadrupole_coupling_size_MHz": 0.491, "highest_NQR_line_MHz": 0.105}, "Ag": {"Vzz_1e21_V_per_m2": -4.93, "asymmetry": 0.19}, "Pd": {"Vzz_1e21_V_per_m2": null}, "O1": {"Vzz_1e21_V_per_m2": -11.9, "asymmetry": 0.67, "isotope": "17O", "quadrupole_coupling_size_MHz": 7.37, "highest_NQR_line_MHz": 2.06}, "O2": {"Vzz_1e21_V_per_m2": -11.6, "asymmetry": 0.62, "isotope": "17O", "quadrupole_coupling_size_MHz": 7.18, "highest_NQR_line_MHz": 2.02}}}, "ground_state": {"method": "r²SCAN", "program": "dft", "energy_above_hull_meV_per_atom": 42, "magnetic_order": "ferromagnetic", "kind_of_order_is_decided_in_this_method": false}, "notes_on_the_results": {"notes": ["In 10²¹ V/m², Vzz comes out as −12.1 (asymmetry 0.18) at Pd. That isn't given as a value, since it's what is left of large parts that cancel, on which our codes have disagreed.", "By Löwdin's projections, O1's p orbital along the axis of Vzz holds 1.84 electrons, and the two across it 1.54 each on average; O2's p orbital along the axis of Vzz holds 1.83 electrons, and the two across it 1.54 each on average. These counts move charge from anions to cations, so they compare only between sites with like neighbours, and to about 0.03 electron. In our tests such counts followed large changes of a gradient, but not always those of about 10%.", "The gradients are those of the magnetic state, whose order, uneven filling of the orbitals or slight distortion can give a site a gradient or an asymmetry that the structure's symmetry forbids. Where it makes a site's atoms differ, the largest is given. Vzz runs from −11.9 to +4.0 at O1, from −11.6 to +3.4 at O2, from −4.12 to +4.30 at Cs1 and from −4.93 to −4.75 at Ag. An NQR line leaves out the hyperfine field of that order, which would split it.", "The remaining notes are on the crystal's structure and ground state.", "The magnetic order is undecided, since the lowest states are too close to rank with confidence.", "The gap depends on the order: in r²SCAN and on the same k-points, another state, with opposed spins and no net moment, has a gap that is 0.09 eV wider.", "A distortion to a lower symmetry shifts atoms by up to 0.07 Å, which is averaged out in the structure that is given.", "Without a U, the gap in r²SCAN of a compound with moments on an open d shell can be several times too narrow."]}, "run_times": {"this_property": ["r²SCAN single point with electric field gradients (32 atoms, 54 k-points, spin-polarised): 2.6 min on 16 vCPUs (Intel Xeon).", "r²SCAN single point (32 atoms, 54 k-points, spin-polarised): 3.4 min on 16 vCPUs (Intel Xeon).", "Together these used 96 vCPU-minutes."]}}